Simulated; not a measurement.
{"formula": "Cs2MnInCl6", "space_group": "R-3m", "property": "magnetic ground state among collinear orders", "method": {"name": "r²SCAN+U+rVV10 (U = 1.7 eV on Mn)", "program": "dft", "known_error": "On oxides and halides with a U in our tests, it told rightly whether a magnet has a net moment or is an antiferromagnet in 158 of 184, missed measured ordered moments by 0.3 μB on average, and gave an order to 10 of 11 that really have none. Its competing phases and elements may have used any of our builds. Put on one zero, their energies agreed within 0.13 meV per atom in nine of ten, but about one magnetic run in fifty ended in another state."}, "notes": ["The moments are spins alone, and a site's is that within a sphere whose radius is about 0.4 of its atom's shortest bond.", "In our tests on five chlorides and bromides, the gap in r²SCAN with a U was up to 1.5 eV too narrow."], "caution": "Some of these results are doubtful; see the notes after them.", "structure": {"cell": {"a": 7.38, "c": 37.457}, "sites": [["Cs", "6c", 0, 0, 0.1245], ["Cs", "6c", 0, 0, 0.3729], ["Mn", "6c", 0, 0, 0.2483], ["In", "3a", 0, 0, 0], ["In", "3b", 0, 0, 0.5], ["Cl", "18h", 0.1596, 0.8404, 0.7178], ["Cl", "18h", 0.1643, 0.8357, 0.4616]], "relaxed_in": "r²SCAN+U+rVV10 (U = 1.7 eV on Mn)", "starting_structure": "a calculated one from the Alexandria database"}, "values": {"magnetic_order": "antiferromagnetic", "kind_of_order_is_decided_in_this_method": true, "net_moment_μB_per_formula_unit": 0.0, "site_moments_μB": {"Mn": [4.37, -4.37]}, "list_of_orders_from_another_structure_or_filling": [{"order": "parallel spins", "energy_meV_per_magnetic_atom": 0}, {"order": "the ground state's order (spins opposed in 1/4 of the Mn–Mn pairs at 7.39 Å)", "energy_meV_per_magnetic_atom": 18.9}, {"order": "spins opposed in 2/3 of the Mn–Mn pairs at 7.39 Å", "energy_meV_per_magnetic_atom": 28}, {"order": "spins opposed in half of the Mn–Mn pairs at 7.39 Å", "energy_meV_per_magnetic_atom": 60}]}, "ground_state": {"method": "r²SCAN+U+rVV10", "program": "dft", "energy_above_hull_meV_per_atom": 53}, "notes_on_the_results": {"notes": ["By their coarse meshes of k-points, the list's energies can be several meV off.", "The runs in the list of orders had another structure, spin state or filling of the orbitals than the ground state, so their energies don't measure the coupling of its spins.", "The crystal's relaxation began in space group Fm-3m with 10 atoms in the primitive cell, and didn't keep that symmetry.", "Spins are parallel out to 7.38 Å, and opposed in all of the Mn–Mn pairs at 7.45 Å and in none at 7.67 Å. The spins form (001) layers 6.1 to 6.4 Å apart, two up and two down. In the usual cubic axes of the undistorted crystal, they are (111) layers. With its spins parallel, the net moment is 5.00 μB per formula unit, which counts the spin outside the spheres too.", "This is the lowest state found from eight collinear starts. The list's distances and energies, per Mn, are from rougher runs with fewer k-points, on the structure to which parallel spins first relaxed. With the two compared states relaxed and with the full k-points, this state lies 6.1 meV per Mn below parallel spins.", "This order ends lower than in the list, after a relaxation that strains the crystal by up to 3.4% and shifts atoms by up to 0.29 Å.", "Parallel spins gain 93 meV per Mn on leaving the crystal's symmetry, under which the electrons share a degenerate level's orbitals equally. That comes from filling some of those orbitals rather than others, together with the distortion, and mostly from the filling if the atoms hardly move. The comparison of the orders allows for it.", "The electrons with a U may settle in several states, and this is the lowest that a search found in this cell."]}}